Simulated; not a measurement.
{"formula": "ScMgRh2", "space_group": "Fm-3m", "property": "optical response and colour of a metal", "method": {"name": "r²SCAN", "program": "our DFT code", "known_error": "In our tests on 21 metals, its reflectance near 633 nm missed the measured one by 4 percentage points in the median, but by 19 to 28 in copper, TiN and AuAl₂, and in an earlier test by 38 in VN."}, "notes": ["The spectrum is that of independent particles, without local fields or spin–orbit coupling. The free electrons' damping isn't calculated, but taken as 0.1 eV. The transitions between bands are smeared by 0.1 eV, and their lifetimes, which would smooth peaks and dips, are left out.", "A reflectance is a flat surface's at normal incidence, and the colour is that of its mirror reflection in daylight. They and ε are means over polarisations. The film is free-standing and has that mean ε, and the sunlight is AM1.5G. The sphere is far smaller than the wavelength, and a value for a range is a mean over photon energy.", "The lowest plasmon is taken as the first energy at which ε₁ rises through zero with an ε₂ under 2, or under 5 if that zero is sharp. The strongest peak of energy loss can lie far higher. Over 8 eV ε₁ often grazes zero, so the plasmon can be many eV wide, and another zero could have counted. Its energy hasn't been tested against measurement."], "structure": {"cell": {"a": 6.296}, "sites": [["Sc", "4a", 0, 0, 0], ["Mg", "4b", 0.5, 0.5, 0.5], ["Rh", "8c", 0.25, 0.25, 0.25]], "relaxed_in": "r²SCAN", "starting_structure": "a calculated one from the Open Quantum Materials Database"}, "values": {"unscreened_plasma_energy_of_free_electrons_eV": 5.97, "lowest_plasmon_eV": 9.91, "interband_onset_eV": null, "reflectance_percent": {"450 nm": 45, "550 nm": 52, "633 nm": 52, "650 nm": 57}, "permittivity_at_633_nm": {"ε1": -3.7, "ε2": 11}, "interband_ε2": {"0.5 eV": 14, "0.75 eV": 57, "1 eV": 22, "1.25 eV": 20, "1.5 eV": 22, "2 eV": 11, "3 eV": 7.6, "5 eV": 10}, "plasmonic_quality_−ε1/ε2_at_633_nm": 0.33, "colour_CIELAB": {"L*": 77, "a*": -3, "b*": 6, "C*": 7}, "sunlight_absorbed_by_an_opaque_piece_percent": 39, "daylight_through_a_10_nm_film_percent": 32, "absorption_of_a_small_sphere_in_water_um2_per_um3": {"400 to 700 nm": 23, "700 to 1350 nm": 5.6}, "mean_interband_ε2_from_800_to_2500_nm": 30}, "ground_state": {"method": "r²SCAN", "program": "our DFT code", "energy_above_hull_meV_per_atom": 0, "magnetic_order": "none"}, "repeats": [{"of": "a metal's optical spectrum", "report": ["Where the record gives no value, any figure that this repeat has for it isn't a value either.", "Optical spectrum by independent particles, in VASP with r²SCAN, on the structure that r²SCAN relaxed in our DFT code, without local fields or spin–orbit coupling. It takes from our DFT code what the highest bands add to ε₁. The free electrons' damping isn't calculated, but taken as 0.1 eV. VASP smears the transitions by 0.13 eV, against 0.1 in our DFT code, so more of the lowest ones' absorption can show at 0.5 eV.", "The free electrons' plasma energy is 5.94 eV. The mean ε₁ first rises through zero at 3.01 eV, but with an ε₂ of 7.8 that is too damped to count as a plasmon. The lowest zero that is sharp, or has little loss, is the plasmon at 9.97 eV.", "The transitions between bands give a mean ε₂ of 17 at 0.5 eV, 21 at 1 eV, 12 at 2 eV, 7.7 at 3 eV and 10 at 5 eV. Up to 8 eV, it has peaks of 55 at 0.7 eV and 15 at 4.2 eV. It is already over 1 at 0.3 eV, the lowest energy that is looked at, so no onset is given. A clear window, in which it stays under 1 just above the plasmon, is looked for only where the plasmon lies under 5 eV.", "At 633 nm (1.96 eV) the mean ε is −3.8 + 12i, so that −ε₁/ε₂ is 0.33, and a flat surface reflects 53%, as a mean over polarisations.", "It reflects 45% at 450 nm, 52% at 550 nm and 56% at 650 nm. In daylight that is a lightness L* of 77, with a* = −2 (red is positive and green negative) and b* = 6 (yellow is positive and blue negative), for a chroma of 7.", "An opaque piece absorbs 39% of sunlight (AM1.5G), and a free film 10 nm thick would pass 33% of daylight.", "A sphere of it in water, far smaller than the wavelength, has a cross-section for absorption, in μm² for each μm³, of 23 from 400 to 700 nm and 5.6 from 700 to 1350 nm, as means over photon energy. Between 0.5 and 5 eV its most prominent peak is at 3.02 eV, where it is 34 and ε is 0.13 + 7.7i. By 5 eV it has risen further, to 51. The sphere's plasmon needs ε₁ near −3.5 and a small ε₂.", "From 800 to 2500 nm the transitions between bands give a mean ε₂ of 30. Within that range their ε₂ is 17 at 0.5 eV, 55 at 0.75 eV, 21 at 1 eV, 21 at 1.25 eV and 21 at 1.5 eV.", "These values are from the mean of the spectra on several k-meshes, whose plasma energies are 5.9, 5.9 and 6.0 eV."]}], "notes_on_the_results": {"notes": ["The mean ε₁ first rises through zero at 3.02 eV, but with an ε₂ of 7.6 that is too damped to count as a plasmon. The lowest zero that is sharp, or has little loss, is the plasmon at 9.91 eV.", "Up to 8 eV, the mean ε₂ of the transitions between bands has local peaks of 59 at 0.7 eV and 16 at 4.2 eV. It is already over 1 at 0.3 eV, the lowest energy that is looked at, so no onset is given. A clear window, in which it stays under 1 just above the plasmon, is looked for only where the plasmon lies under 5 eV.", "Between 0.5 and 5 eV, a small sphere of it in water absorbs with its most prominent peak at 3.00 eV, where its cross-section for each volume is 35 μm² per μm³ and ε is −0.23 + 7.7i. By 5 eV that cross-section has risen further, to 51. The sphere's plasmon needs ε₁ near −3.5 and a small ε₂."]}, "run_times": {"this_property": ["Our DFT code, r²SCAN single point with independent-particle optics (4 atoms, 1,024 k-points, 63 bands, k·p interpolation between the k-points): 12 s on 4 vCPUs (AMD EPYC)."]}}